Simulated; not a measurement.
{"formula": "Y3Ga5O12", "space_group": "Ia-3d", "property": "sound speeds, the Debye temperature, and rough estimates of the thermal conductivity", "method": {"name": "Christoffel's equation for sound, starting from the crystal as relaxed in BEEF-vdW", "program": "VASP 6.6.1", "run_in": "BEEF-vdW", "by_quantity": ["Debye temperature, longitudinal speed of sound, transverse speed of sound: BEEF-vdW, from the elastic constants"], "in_general": "The elastic constants, from strained cells in the ground state's own method, give the speeds and the Debye temperature. Cahill's model gives the conductivity of a glass, and Slack's formula a rough one for the crystal, with no scattering calculated and the anharmonicity guessed from Poisson's ratio. In our test on 51 measured crystals, with r²SCAN's elastic constants, Slack's was typically off by a factor of 2.6, either way. The ground state's own program gives the stresses. Our own scripts fit the elastic constants to them, and apply the published formulas."}, "structure": {"cell": {"a": 12.46}, "sites": [["Y", "24c", 0.125, 0, 0.25], ["Ga", "16a", 0, 0, 0], ["Ga", "24d", 0.375, 0, 0.25], ["O", "96h", 0.0267, 0.0556, 0.6506]], "relaxed_in": "BEEF-vdW", "starting_structure": "a measured one from the Crystallography Open Database"}, "values": {"longitudinal_sound_speed_of_a_polycrystal_in_km/s": 6.8, "shear_sound_speed_of_a_polycrystal_in_km/s": 3.8, "Debye_mean_of_the_sound_speeds_in_km/s": 4.23, "highest_sound_speed_in_any_direction_in_km/s": 6.89, "lowest_sound_speed_in_any_direction_in_km/s": 3.63, "acoustic_impedance_of_a_polycrystal_in_MRayl": 37.7, "Debye_temperature_from_the_elastic_constants_in_K": 549, "least_lattice_thermal_conductivity_at_300_K_by_Cahill's_model_in_W/(m_K)": 1.24, "lattice_thermal_conductivity_at_300_K_by_Slack's_formula_in_W/(m_K)": 3.3}, "notes_on_the_results": {"notes": ["Sound, from the elastic constants by VASP's BEEF-vdW: in a polycrystal 6.80 km/s lengthwise and 3.80 in shear, from a bulk modulus of 150 GPa, a shear modulus of 80.2 GPa and a density of 5.54 g/cm³. Its acoustic impedance is 37.7 MRayl.", "The three waves' speeds in km/s are 6.67, 3.92 and 3.92 along a. Over all directions they range from 3.63 to 6.89.", "Debye temperature: 549 K, from a mean speed of 4.23 km/s, which is over the single crystal's directions and weights the slowest waves most.", "Cahill's model gives 1.24 W/(m K) at 300 K for the conductivity that its lattice would have as a glass, which is roughly the least that it could have.", "Slack's formula gives 3.3 W/(m K) at 300 K, for 80 atoms in the primitive cell and a Grüneisen parameter of 1.61, which is only guessed from Poisson's ratio, 0.27. No scattering of phonons was calculated."]}, "run_times": {"this_calculation": ["The learned potential PET-OMat, finite-difference Hessian to precondition DFT's relaxation, 2 runs (80 atoms): 37 to 38 s each on 4 vCPUs (AMD EPYC).", "VASP, BEEF-vdW relaxation in a fixed cell for the elastic constants, 2 runs (80 atoms, 3×3×3 k-mesh, 3 steps): 45 to 85 min each on 32 vCPUs (AMD EPYC).", "Together these used 70 vCPU-hours."]}}